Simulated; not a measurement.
{"property": "migration barrier of a dopant or an impurity", "host": "YF3", "host_structure": "orthorhombic", "guest": "Co", "defect": "interstitial Co", "charge": 0, "unpaired_electrons": 1, "choice_of_charge": "A rough first look in r²SCAN tried the charges +3, +2, +1 and 0. This one was taken as the lowest of those over part of the gap. It needn't be the stable one at a given Fermi level.", "definition": "The highest point of the lowest path that was found on which the guest can travel without end in at least one direction, counted from the defect's lowest form (a form is a relaxed local minimum), at a fixed charge and spin. As for diffusion in equilibrium, the path needn't pass through that form, though a guest that starts there has to get out of it first. The guest may take a host atom's site while that atom stays beside it (within 3.3 Å for the lowest form, unless the path has a lower one, and about 4.6 Å on the way, or 0.3 Å more in the larger cell). It leaves out the energy to form the defect, and any trapping at others.", "method": "Plane-wave PAW DFT in our DFT code, on the host's r²SCAN lattice, with the supercell fixed and all atoms free. Forms were relaxed from many starts and joined by climbing-image elastic bands, in r²SCAN at 420 eV, in 64 sites with one mean-value k-point. The search then went on from its low forms and hops in 256 sites with the Γ point. In all it took 110 relaxations and 79 bands in r²SCAN. r²SCAN's barrier is from single points on the deciding structures, at 520 eV with one mean-value k-point. HSE06's adds to each of those the change from r²SCAN to HSE06 in the 64-site cell, where both relaxed the forms and the bands. HSE06 had no search of its own. The number of unpaired electrons was held, and a path on which it changes could be lower. There is no zero-point, thermal, spin–orbit or added dispersion term.", "known_errors": "Against measured barriers of interstitials, r²SCAN missed 13 in covalent semiconductors, mostly silicon, by 0.11 eV on average (at worst 0.75 too low); 5 of H, Li and He in TiO₂, SnO₂ and In₂O₃ by 0.42 eV on average (at worst 1.15 too low); and 10 loosely measured ones, most in nitrides, by 0.43 eV on average (at worst 1.15 too low). HSE06 did about as well. None was of a halogen or in HfO₂, ZrO₂ or Al₂O₃, and a measured barrier can include trapping or be along a harder direction. The search can miss a lower form or path. A second one, with other random starts and twice the effort, moved 3 of 97 barriers by over 0.1 eV. VASP, on the same structures, came within 0.02 eV of 18 r²SCAN barriers of closed-shell defects in hosts with a gap, on average, and 0.11 at worst.", "migration_barrier_eV": {"r2SCAN": 0.23, "HSE06": 0.18}, "r2SCAN_barrier_is_for_travel": "along [0 1 0]", "directions": {"about": "These are r²SCAN's as relaxed, and those by extent count from form A. Directions and planes are in the conventional cell, and stand for their equivalents, which together may span more dimensions than one path does. All but the lowest had a lighter search, and so are upper bounds.", "r2SCAN_barriers_by_extent_of_travel_eV": {"along [0 1 0]": 0.23, "in all three dimensions": 0.79}}, "path": {"about": "Structures and energies here are r²SCAN's as relaxed, before the final single points, and energies count from form A. A letter stands for all of a form's copies by symmetry, and a hop may be taken either way. Up to five of the lowest forms are listed, with those on the path. Other atoms than those named may lie well off their sites.", "forms": {"A": {"r2SCAN_energy_eV": 0.0, "is": "Co between the sites. Nearest to the guest are 2 F at 1.86 to 1.89 Å and 2 F at 2.29 to 2.30 Å."}, "B": {"r2SCAN_energy_eV": 0.02, "is": "Co between the sites. Nearest to the guest are 2 F at 1.83 to 1.92 Å and 1 F at 2.28 Å."}, "C": {"r2SCAN_energy_eV": 0.04, "is": "Co between the sites. Nearest to the guest are 3 F at 1.99 to 2.02 Å, 1 Y at 2.29 Å and 2 F at 2.29 to 2.33 Å."}, "D": {"r2SCAN_energy_eV": 0.05, "is": "Co between the sites. Nearest to the guest are 4 F at 1.92 to 2.24 Å."}, "E": {"r2SCAN_energy_eV": 0.23, "is": "Co between the sites. Nearest to the guest are 2 F at 1.88 to 1.91 Å and 2 F at 2.15 to 2.21 Å."}}, "hops": [{"hop": 1, "between": ["A", "C"], "largest_moves": "Co by 1.1 Å", "r2SCAN_energies_along_it_eV": [0.0, 0.03, 0.04, 0.1, 0.04]}, {"hop": 2, "between": ["C", "C"], "largest_moves": "Co by 1.9 Å", "r2SCAN_energies_along_it_eV": [0.04, 0.07, 0.05, 0.23, 0.06, 0.07, 0.04], "is_the_highest": true, "its_moments_or_occupations_change_on_the_way": true}, {"hop": 3, "between": ["A", "A"], "largest_moves": "Co by 1.2 Å", "r2SCAN_energies_along_it_eV": [0.0, 0.07, 0.16, 0.07, 0.0]}], "a_sequence_of_hops_that_repeats": [1, 2, 1, 3], "at_the_highest_saddle": "Nearest to the guest are 4 F at 1.99 to 2.10 Å."}, "r2SCAN_as_relaxed_by_sites_in_the_supercell_eV": {"64": 0.2, "256": 0.23, "64, for the larger cell's form and saddle": 0.2}, "structures": {"about": "The cells are the host's r²SCAN ones. The atoms are those within 4.5 Å of the guest, in Å from it, as r²SCAN relaxed them. The saddle needn't lie beside the lowest form.", "space_group": "Pnma (62)", "conventional_cell_ang": [[6.374, 0.0, 0.0], [0.0, 6.862, 0.0], [0.0, 0.0, 4.377]], "supercell_ang": [[12.748, 0.0, -8.754], [-12.748, 0.0, -8.754], [0.0, 13.723, 8.754]], "lowest_form": ["Co 0.00 0.00 0.00", "F -1.50 0.80 -0.76", "F 1.52 -0.87 0.71", "F 1.26 1.82 0.59", "F 0.20 -1.58 -1.65", "Y 0.03 0.67 2.34", "Y -0.06 0.65 -2.57", "F -1.98 -0.66 1.81", "F -0.69 -2.78 0.44", "F 2.23 0.61 -1.85", "F 0.17 2.75 -1.63", "F -1.91 1.90 1.77", "F 0.18 -1.57 2.81", "Y 3.19 0.60 0.27", "Y 1.53 -2.92 -0.26", "Y -3.29 0.62 0.43", "F -3.01 -1.53 -0.46", "F -1.92 -0.71 -2.76", "F 2.27 0.63 2.65", "F 3.42 -1.58 -0.54", "Y -1.73 -2.82 -1.89", "F -1.96 1.98 -2.84", "F 0.19 2.85 2.78", "F 1.25 -0.68 -3.86", "F -0.75 4.03 0.44", "Y -1.72 -2.81 2.52", "F -3.07 2.79 -0.46", "F 2.48 -2.93 1.84", "Y 1.45 4.02 -0.22", "F 3.34 2.75 -0.49", "F -1.11 0.60 4.22", "F 0.15 -4.13 -1.61", "F 1.26 1.91 -3.87"], "highest_saddle": ["Co 0.00 0.00 0.00", "F -0.34 1.85 -0.65", "F 0.34 -1.85 0.65", "F 1.18 -0.35 -1.69", "F -1.19 0.35 1.69", "F 2.40 0.38 0.68", "F -2.40 -0.38 -0.68", "Y 0.93 1.67 2.02", "Y -0.93 -1.67 -2.02", "Y -2.43 1.74 0.28", "Y 2.42 -1.74 -0.28", "F 1.04 -0.46 2.80", "F -1.04 0.46 -2.80", "Y 0.84 1.77 -2.59", "Y -0.84 -1.78 2.58", "F -1.00 2.92 1.64", "F 0.99 -2.93 -1.64", "F 2.11 2.94 0.50", "F -2.12 -2.95 -0.50", "F 3.05 1.73 -1.85", "F -3.05 -1.73 1.85", "F 3.35 -1.79 1.82", "F -3.35 1.78 -1.82", "F -1.07 3.05 -2.81", "F 1.07 -3.06 2.81", "F 1.06 3.87 -1.71", "F -1.07 -3.88 1.71", "F -0.15 1.69 4.02", "F 0.15 -1.70 -4.02", "F 4.31 -0.45 -0.57", "F -4.31 0.44 0.57", "Y 4.07 1.73 0.22", "Y -4.07 -1.73 -0.22", "F 3.09 1.78 2.63", "F -3.09 -1.78 -2.64", "F -2.16 3.88 -0.52", "F 2.16 -3.88 0.52", "F 2.14 0.45 -3.91", "F -2.14 -0.45 3.91"]}, "warnings_in_any_run_including_those_set_aside": {"cutoff_below_recommended": "The cutoff of 420 eV is below the recommended 500 eV.", "changed_orbitals": "An atom's p, d or f electrons moved to other orbitals or atoms between two SCF runs.", "neb_electronic_states": "The barrier may be based on energies from two different electronic states.", "neb_end_point": "The last end point is at least 0.029 eV higher than another geometry on the same side of the energy maximum, so the barrier from this end point is underestimated."}, "run_times": ["a first look at one charge, with several r²SCAN relaxations side by side, in our DFT code (65 atoms): 232 s on 16 vCPUs (AMD EPYC).", "a stretch of the search, which is many r²SCAN relaxations and elastic bands, in our DFT code, 4 runs (65 to 257 atoms): 1,430 to 6,388 s each on 16 vCPUs (AMD EPYC).", "r²SCAN single point, in our DFT code, 2 runs (65 atoms): 21 to 31 s each on 16 vCPUs (AMD EPYC).", "r²SCAN single point, at the higher cutoff and on the finer mesh, in our DFT code, 6 runs (257 atoms): 226 to 276 s each on 16 vCPUs (AMD EPYC).", "relaxations in r²SCAN and then in HSE06, in our DFT code, 3 runs (65 atoms): 154 to 185 s each on 16 vCPUs (AMD EPYC).", "elastic bands in r²SCAN and then in HSE06, with their ends' relaxations, in our DFT code, 3 runs (65 atoms): 748 to 976 s each on 16 vCPUs (AMD EPYC).", "HSE06 single point, in our DFT code (65 atoms): 81 s on 16 vCPUs (AMD EPYC)."]}